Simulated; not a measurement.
{"material": "amorphous Hf₅₄Ti₂₂Nb₁₃Al₁₁ oxide", "family": "optical oxide films and glasses", "design": {"base": "Hf", "second": "Nb", "second_percent": 13, "third": "Ti", "third_percent": 22, "fourth": "Al", "fourth_percent": 11}, "nominal_atomic_percent": {"Al": 3.65, "Hf": 17.94, "Nb": 4.32, "O": 66.78, "Ti": 7.31}, "method": "One cell of this glass, which learned potentials quenched from the melt and DFT then relaxed. One cell's values scatter about the glass's. Springs kept the hot anions from pairing. So fast a quench leaves more disorder than a real glass has, and the composition may really crystallise or unmix. VASP then calculated the cells in r²SCAN+rVV10 at one k-point, without spin. A cell counts as relaxed if no force is over 0.15 eV/Å. A learned potential proposes how the ions follow a strain or a field, and directions in which it slides are pinned. That can leave one cell's modulus a fifth too high. The moduli are Voigt's averages, an upper bound. Neighbours are counted within 1.32 times the cation's usual distance to its three nearest anions, and their means are over the cations. The mean bond length averages each kind of bond's median. The formation energy is from the elements' crystals and molecules, whose runs had their own cutoff and k-meshes, with no correction. The electrons' responses are plain r²SCAN's. The spectrum is of independent electrons on a finer mesh, with the empty bands raised by HSE06's shift. Tauc's line is fitted where α is 30,000 to 200,000 per cm, and no gap is given where it ends well below the cells' lowest transitions. The index is at 633 nm, from ε∞ in a finite field, with that spectrum's dispersion.", "check_against_measurements": {"summary": "Against measurements on dense films and bulk glasses of oxides and oxynitrides, this method's mean error, and its root-mean-square error in a change, were: density 1% low and 5% (45 cases); Young's modulus 18% low and 21% (29 cases); index 1% high and 3% (34 cases); dielectric constant κ 3% low and 37% (76 cases); Tauc gap 13% low and 23% (31 cases, and 1 with no value). Over amorphous materials of all sorts, they were 1% high and 2% for 50 bond lengths, and 1% high and 13% for 53 coordination numbers. No formation energy or thermal conductivity was compared.", "properties": {"density": {"bar": "met", "least_change_taken_as_resolved": "12%"}, "Young's modulus": {"bar": "missed, with an error in a change of 21% (23% among films), against a bar of 11% and 64% for predicting no change", "least_change_taken_as_resolved": "26%"}, "refractive index": {"bar": "missed, with an error in a change of 4.1% among films, against a bar of 3.5% and 19% for predicting no change", "least_change_taken_as_resolved": "7%"}, "dielectric constant κ": {"bar": "missed, with an error in a change of 37% (45% among films), against a bar of 15% and 90% for predicting no change", "least_change_taken_as_resolved": "57%"}, "Tauc gap": {"bar": "missed, with an error in a change of 23%, against a bar of 9% and 39% for predicting no change", "least_change_taken_as_resolved": "26%"}, "mean bond length": {"bar": "missed, with an error in a change of 2.7% among films, against a bar of 2% and 22% for predicting no change", "least_change_taken_as_resolved": "4%"}, "mean coordination number": {"bar": "missed, with an error in a change of 13% (15% among films), against a bar of 10% and 69% for predicting no change", "least_change_taken_as_resolved": "17%"}}}, "atoms_in_the_cell": {"Al": 3, "Hf": 18, "Nb": 5, "O": 67, "Ti": 7}, "density_g_per_cm3": 7.494, "youngs_modulus_gpa": 163.608, "mean_coordination": 6.333, "mean_bond_length_angstrom": 2.043, "formation_energy_ev_per_atom": -3.48, "bulk_modulus_gpa": 124.245, "shear_modulus_gpa": 63.883, "failures": [], "structure_from_the_learned_potential": {"cubic_cell_side_angstrom": 10.501, "positions_angstrom": {"Al": [[1.656, 9.236, 5.801], [3.338, 10.242, 9.665], [4.554, 1.301, 1.582]], "Hf": [[8.041, 1.271, 2.512], [8.06, 4.22, 7.691], [7.914, 0.555, 6.628], [0.327, 8.561, 0.265], [5.192, 3.023, 6.378], [4.121, 7.113, 5.036], [9.722, 7.645, 6.875], [6.466, 3.82, 0.11], [0.487, 1.615, 7.297], [0.718, 1.247, 0.831], [8.324, 6.716, 9.662], [2.414, 7.192, 8.503], [2.608, 8.988, 2.772], [5.742, 6.606, 7.806], [5.634, 10.174, 4.042], [10.117, 3.79, 5.116], [7.509, 7.09, 2.306], [6.28, 9.572, 10.004]], "Nb": [[9.085, 4.122, 2.008], [0.635, 4.223, 9.106], [2.424, 1.614, 4.05], [4.425, 4.56, 3.083], [3.375, 2.785, 9.336]], "O": [[4.473, 8.574, 3.669], [3.69, 0.31, 2.848], [1.284, 6.622, 10.317], [3.871, 1.081, 8.368], [8.433, 9.104, 6.198], [1.786, 0.174, 6.903], [3.462, 5.203, 4.54], [3.87, 2.791, 2.781], [6.011, 1.033, 2.604], [0.014, 8.678, 5.069], [7.618, 0.481, 4.485], [7.542, 0.301, 0.613], [9.404, 5.028, 9.18], [9.991, 10.385, 10.424], [7.812, 2.835, 9.372], [0.185, 5.115, 3.162], [4.655, 3.612, 8.261], [8.874, 7.808, 0.819], [5.625, 6.228, 3.504], [1.264, 7.996, 7.065], [6.077, 7.056, 5.782], [8.0, 5.41, 0.879], [0.886, 7.445, 2.12], [5.284, 5.034, 1.289], [4.525, 9.245, 8.532], [7.304, 3.166, 1.794], [5.809, 10.343, 6.144], [10.394, 6.002, 5.563], [6.122, 7.73, 0.864], [9.159, 2.914, 3.532], [7.149, 0.26, 8.649], [6.147, 4.846, 6.739], [3.839, 6.694, 7.048], [9.828, 7.906, 8.904], [9.432, 0.524, 8.027], [0.112, 2.211, 9.44], [8.237, 6.34, 7.419], [5.743, 3.829, 4.49], [2.033, 9.009, 9.526], [4.036, 1.606, 5.421], [0.087, 4.404, 0.788], [10.093, 3.653, 7.282], [7.967, 5.345, 3.349], [7.062, 8.847, 3.361], [1.354, 9.912, 1.48], [2.558, 1.247, 10.449], [4.256, 6.594, 9.498], [3.046, 5.608, 1.97], [6.858, 7.949, 8.88], [9.556, 1.678, 5.839], [6.935, 2.381, 6.862], [3.436, 8.082, 1.209], [9.117, 7.564, 3.509], [2.131, 7.623, 4.316], [1.785, 10.364, 4.315], [8.261, 4.366, 5.637], [2.305, 4.062, 10.268], [4.673, 10.399, 0.371], [3.486, 9.014, 5.959], [1.979, 2.93, 8.029], [9.39, 2.177, 1.159], [1.442, 5.494, 8.044], [6.727, 5.282, 9.157], [1.386, 2.048, 2.586], [1.397, 2.687, 5.256], [9.476, 10.362, 2.875], [4.891, 2.539, 0.262]], "Ti": [[4.179, 10.325, 6.988], [4.509, 6.755, 0.774], [8.828, 9.346, 4.184], [8.635, 1.089, 9.688], [6.805, 5.366, 4.914], [0.323, 6.939, 4.043], [1.334, 5.723, 1.419]]}}, "structure_relaxed_by_dft": {"cubic_cell_side_angstrom": 10.46, "positions_angstrom": {"Al": [[1.661, 9.212, 5.764], [3.313, 10.182, 9.652], [4.508, 1.288, 1.583]], "Hf": [[7.972, 1.283, 2.529], [8.046, 4.205, 7.654], [7.872, 0.558, 6.615], [0.296, 8.526, 0.266], [5.174, 3.024, 6.354], [4.101, 7.065, 4.987], [9.706, 7.609, 6.839], [6.415, 3.812, 0.062], [0.503, 1.634, 7.267], [0.707, 1.252, 0.839], [8.29, 6.702, 9.618], [2.433, 7.183, 8.465], [2.587, 8.934, 2.748], [5.738, 6.611, 7.751], [5.553, 10.154, 4.071], [10.088, 3.766, 5.07], [7.449, 7.085, 2.311], [6.279, 9.533, 10.016]], "Nb": [[9.027, 4.099, 1.976], [0.659, 4.257, 9.074], [2.407, 1.605, 4.035], [4.439, 4.507, 3.072], [3.378, 2.77, 9.324]], "O": [[4.458, 8.52, 3.603], [3.648, 0.29, 2.835], [1.266, 6.543, 10.24], [3.866, 1.057, 8.373], [8.419, 9.078, 6.182], [1.828, 0.186, 6.876], [3.481, 5.122, 4.549], [3.818, 2.755, 2.767], [5.954, 1.034, 2.62], [0.025, 8.631, 5.033], [7.551, 0.491, 4.492], [7.512, 0.289, 0.645], [9.379, 5.036, 9.121], [9.947, 10.355, 10.374], [7.796, 2.848, 9.332], [0.175, 5.058, 3.155], [4.736, 3.564, 8.311], [8.798, 7.819, 0.809], [5.601, 6.198, 3.481], [1.282, 7.988, 7.029], [6.069, 7.045, 5.735], [7.965, 5.4, 0.861], [0.857, 7.38, 2.086], [5.254, 5.007, 1.279], [4.437, 9.144, 8.494], [7.245, 3.157, 1.761], [5.793, 10.282, 6.18], [10.355, 5.972, 5.539], [6.069, 7.71, 0.865], [9.096, 2.895, 3.508], [7.116, 0.268, 8.638], [6.106, 4.833, 6.698], [3.835, 6.687, 6.993], [9.81, 7.87, 8.868], [9.393, 0.567, 8.005], [0.154, 2.235, 9.409], [8.189, 6.334, 7.365], [5.764, 3.785, 4.458], [1.991, 8.977, 9.496], [4.074, 1.57, 5.353], [0.081, 4.371, 0.771], [10.077, 3.645, 7.252], [7.933, 5.322, 3.321], [7.017, 8.832, 3.356], [1.318, 9.872, 1.489], [2.576, 1.246, 0.006], [4.253, 6.548, 9.452], [3.046, 5.6, 2.022], [6.834, 7.942, 8.848], [9.528, 1.68, 5.807], [6.917, 2.389, 6.829], [3.366, 8.045, 1.147], [9.066, 7.532, 3.491], [2.121, 7.554, 4.278], [1.754, 10.315, 4.285], [8.241, 4.351, 5.608], [2.329, 4.076, 10.269], [4.656, 10.338, 0.384], [3.492, 8.993, 5.859], [2.017, 2.933, 8.0], [9.322, 2.164, 1.134], [1.483, 5.479, 7.959], [6.714, 5.281, 9.098], [1.341, 2.065, 2.595], [1.413, 2.673, 5.277], [9.429, 10.344, 2.88], [4.885, 2.509, 0.291]], "Ti": [[4.138, 10.261, 6.988], [4.469, 6.723, 0.77], [8.778, 9.317, 4.174], [8.602, 1.103, 9.669], [6.802, 5.344, 4.894], [0.308, 6.897, 4.005], [1.351, 5.663, 1.393]]}}, "run_times": ["melt and quench on the learned potential PET-MAD-S 1.6 (with VASP's single points, to correct its pressure), 6 runs (99 to 102 atoms): 7,617 to 13,079 s each on 4 vCPUs (AMD EPYC).", "r²SCAN+rVV10 relaxation in VASP, 6 runs (99 to 102 atoms): 517 to 1,448 s each on 16 vCPUs (AMD EPYC, Intel Xeon).", "r²SCAN response to a field in VASP, 4 runs (99 to 102 atoms): 1,097 to 2,715 s each on 16 vCPUs (AMD EPYC, Intel Xeon).", "r²SCAN+rVV10 force constants in VASP, 4 runs (99 to 102 atoms): 954 to 1,512 s each on 16 vCPUs (AMD EPYC).", "r²SCAN+rVV10 elastic constants in VASP, 6 runs (99 to 102 atoms): 925 to 2,145 s each on 16 vCPUs (AMD EPYC).", "HSE06 levels in VASP, 4 runs (99 to 102 atoms): 292 to 389 s each on 16 vCPUs (AMD EPYC).", "r²SCAN optical spectrum in VASP, 4 runs (99 to 102 atoms): 884 to 1,687 s each on 16 vCPUs (AMD EPYC)."]}